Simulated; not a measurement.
{"formula": "C7H16N8O4S2", "space_group": "C2", "property": "refractive index and optical absorption", "method": {"name": "r²SCAN+rVV10 by independent particles, moved to HSE06's gap, without excitons, local fields, phonons or spin–orbit coupling", "program": "dft", "known_error": "In our tests on three crystals of molecules or rare-gas atoms the refractive index was 6 to 9% too high, partly because their relaxed cells are denser than the measured ones."}, "notes": ["Local fields, which are strong in a molecule or a molecular ion, would lower the index most along its bonds, and can halve the birefringence, though they hardly changed a carbonate's.", "The onsets rest on HSE06's gap, which is too narrow in such crystals, and leave out excitons, which lower a real edge and so take back much of that error, or reverse it. In our two tests, that gap lay 0.3 and 0.4 eV above the measured edge of absorption.", "The remaining notes are on the crystal's structure and ground state.", "In a crystal of molecules, the gap in r²SCAN+rVV10 was typically 35 to 45% narrower than by G₀W₀ in our tests."], "values": {"refractive_index_at_long_wavelengths": 1.75, "electronic_permittivity": 3.08, "refractive_index_at_589_nm": 1.79, "refractive_index_at_589_nm_by_polarisation": {"along b": 1.65, "at 16° from a": 1.84, "at 46° from c": 1.88}, "birefringence_at_long_wavelengths": 0.211, "birefringence_at_589_nm": 0.234, "abbe_number": 26, "onset_of_direct_absorption_at_1_per_μm_eV": 4.32, "onset_above_band_gap_eV": 0.0, "onset_of_direct_absorption_at_10_per_μm_eV": 4.56, "direct_absorption_at_589_nm_per_μm": 0, "efficiency_of_an_ideal_solar_cell_0.5_μm_thick_by_direct_absorption_percent": 0.0}, "structure": {"cell": {"a": 25.964, "b": 3.886, "c": 15.642, "beta": 119.78}, "sites": [["C", "2a", 0, 0, 0], ["C", "2b", 0, 0.4833, 0.5], ["C", "4c", 0.0304, 0.2256, 0.959], ["C", "4c", 0.0511, 0.2563, 0.572], ["C", "4c", 0.1041, 0.4116, 0.3544], ["C", "4c", 0.1205, 0.6591, 0.8412], ["C", "4c", 0.1628, 0.6294, 0.2788], ["C", "4c", 0.1943, 0.7012, 0.784], ["H", "4c", 0.0148, 0.644, 0.4594], ["H", "4c", 0.0333, 0.8421, 0.0589], ["H", "4c", 0.0246, 0.2179, 0.256], ["H", "4c", 0.039, 0.2139, 0.3773], ["H", "4c", 0.0426, 0.6214, 0.8427], ["H", "4c", 0.0407, 0.8398, 0.7428], ["H", "4c", 0.0794, 0.4073, 0.2111], ["H", "4c", 0.1097, 0.9109, 0.7217], ["H", "4c", 0.1282, 0.4764, 0.1331], ["H", "4c", 0.1291, 0.4273, 0.4977], ["H", "4c", 0.1312, 0.4061, 0.9612], ["H", "4c", 0.1588, 0.9369, 0.6483], ["H", "4c", 0.178, 0.6296, 0.461], ["H", "4c", 0.1915, 0.7362, 0.1827], ["H", "4c", 0.1949, 0.4291, 0.9448], ["H", "4c", 0.2308, 0.7661, 0.6973], ["O", "4c", 0.0018, 0.3435, 0.1275], ["O", "4c", 0.0473, 0.1366, 0.6438], ["O", "4c", 0.0844, 0.2912, 0.0121], ["O", "4c", 0.0928, 0.1922, 0.5554], ["N", "4c", 0.0542, 0.2384, 0.3291], ["N", "4c", 0.0644, 0.7452, 0.8118], ["N", "4c", 0.1142, 0.4811, 0.2785], ["N", "4c", 0.1398, 0.5035, 0.4459], ["N", "4c", 0.1415, 0.7705, 0.7817], ["N", "4c", 0.1517, 0.4828, 0.9225], ["N", "4c", 0.1599, 0.6125, 0.1919], ["N", "4c", 0.1944, 0.8087, 0.7035], ["S", "4c", 0.2196, 0.8178, 0.3772], ["S", "4c", 0.2471, 1.0065, 0.1219]], "relaxed_in": "r²SCAN+rVV10", "starting_structure": "a measured one from the Crystallography Open Database"}, "ground_state": {"method": "r²SCAN+rVV10", "program": "dft", "energy_above_hull_meV_per_atom": 68, "magnetic_order": "none"}, "notes_on_the_results": {"notes": ["Every transition is moved up by 0.83 eV, which makes the least direct gap 4.32 eV, as in HSE06. That is also its band gap.", "The transition across r²SCAN+rVV10's least direct gap, at Γ, is weak: its Kane energy 2|p|²/m is 0.15 eV, as a mean over polarisations. The first transition at that point whose mean Kane energy is 1 eV or more lies 0.39 eV higher.", "Some polarisation reaches 1 per μm at 4.32 eV, and at 4.51 eV all of them do, a spread of 0.19 eV. The first polarisation lies along b and the last at 16° from a, 90° apart.", "Up to 11 eV, the mean ε₂, smoothed by 0.1 eV, has peaks of 2.2 at 4.8 eV, 3.4 at 6.3 eV, 1.8 at 7.3 eV and 2.7 at 8.0 eV."]}, "run_times": {"this_property": ["HSE06 single point with band energies (74 atoms, 12 k-points, bands at 4 k-points): 85 s on 32 vCPUs (Intel Xeon).", "r²SCAN+rVV10 single point with independent-particle optics (74 atoms, 40 k-points, 20-point k-mesh for the optics, 291 bands, k·p interpolation between the k-points): 75 s on 16 vCPUs (Intel Xeon).", "r²SCAN+rVV10 single point with independent-particle optics (74 atoms, 40 k-points, 1 k-point for the optics, 102 empty bands): 72 s on 16 vCPUs (Intel Xeon).", "Together these used 85 vCPU-minutes."]}}